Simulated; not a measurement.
{"formula": "Bi2O2S", "space_group": "Pnnm", "property": "vacancy", "of": {"defect": "S vacancy", "charge": 0}, "method": {"name": "r²SCAN supercell, relaxed in a fixed cell", "program": "dft", "known_error": "In 25 pure metals the vacancy's energy was 0.3 eV from the measured one on average and up to 1.1 eV off, and five vacancies other than O's in compounds with a gap were 0.2 to 1.1 eV too low; no alloy or metallic compound was checked, and of magnetic compounds only two oxides, whose O vacancies were 0.3 and 0.9 eV too high."}, "notes": ["It is in a supercell of 80 atoms that repeats every 11.0 Å.", "In the compound the chemical potential of S is at most its element's, and wherever it is lower, the vacancy costs less by as much.", "This functional tends to spread electrons that may really be localised, with a distortion and a deep level, and no starting structure was made to localise one.", "Only the neutral defect was calculated, though in a crystal with a gap a charged one may cost less.", "The values leave out spin–orbit coupling.", "The remaining notes are on the crystal's structure and ground state.", "Without spin–orbit coupling, the gap in r²SCAN of a compound of Pb, Bi or Po can be far wider than the real one, as it is in PbTe and Bi₂Te₃.", "With spin–orbit coupling a gap in r²SCAN is usually too narrow, so it needn't be nearer the real one than the gap without."], "caution": "Some of these results are doubtful; see the notes after them.", "values": {"formation_energy_with_its_atom_put_in_its_element_eV": 2.09, "the_same_with_no_atom_moved_eV": 2.61, "element_as": "orthorhombic S₈ (space group Fddd)", "change_of_net_moment_muB": 0.0}, "structure": {"cell": {"a": 3.92, "b": 11.965, "c": 3.849}, "sites": [["Bi", "4g", 0.1111, 0.3556, 0], ["O", "4g", 0.4232, 0.7486, 0], ["S", "2a", 0, 0, 0]], "relaxed_in": "r²SCAN", "starting_structure": "a calculated one from the Materials Project"}, "ground_state": {"method": "r²SCAN", "program": "dft", "energy_above_hull_meV_per_atom": 0, "magnetic_order": "none"}, "notes_on_the_results": {"notes": ["Relaxing moves the nearest atoms: 8 Bi by 0.03 to 0.15 Å outwards; 6 O by under 0.01 Å on average.", "The crystal's gap in r²SCAN is 1.23 eV, and the vacancy leaves 2.0 electrons in the conduction band or near it. Electrons or holes crowd the band of so small a cell, and an estimate of that, 0.96 eV, has been taken off the energy. Even so, the vacancy's energy can lie 0.5 eV from a lone one's.", "A learned potential (PET-OMat) gave DFT its first guess, and found no other low minimum by pushing the atoms around this vacancy."]}, "run_times": {"this_property": ["The learned potential PET-OMat, relaxations of a supercell with a vacancy (79 atoms, 1 defect position): 35 s on 16 vCPUs (Intel Xeon).", "r²SCAN relaxation in a fixed cell, 2 runs (4 k-points, 5 steps): 73 s (80 atoms) and 3.1 min (79 atoms) on 16 vCPUs (AMD EPYC).", "r²SCAN single point, 4 runs (79 atoms): from 12 s (4 k-points) to 2.1 min (4 k-points, spin-polarised) on 16 vCPUs, summing to 5.3 min.", "r²SCAN single point (10 atoms, 128 k-points): 4 s on 4 vCPUs (AMD EPYC).", "Together these used 2.7 vCPU-hours.", "Its runs, timed or not, include those on the perfect crystal, but not any shared ones behind its element's energy."]}}